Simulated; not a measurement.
{"formula": "Ir5ZnGa4", "space_group": "P4/mmm", "property": "Bader charges", "method": {"name": "r²SCAN, with Bader's analysis of the density", "program": "our DFT code", "known_error": "In our tests on over 100 crystals, our DFT code's and VASP's mean charges of an element differed by 0.01 e in the median, and by about 0.3 e at most, in perchlorates, where our DFT code's match a calculation with all the electrons."}, "notes": ["Sites are numbered by element in the order of the structure's list, and are given only where an element's atoms differ by 0.05 e or more.", "A Bader charge is not an oxidation state: in a salt it's usually smaller, and in an alloy it also counts how the atoms share the space.", "Our own script averages the atoms' charges, and gives any maximum of the density on a bond between two like atoms of a non-metal or metalloid to those atoms.", "Electrons between the atoms, as in an electride, count as an atom's unless the density has a maximum there.", "The values leave out spin–orbit coupling."], "structure": {"cell": {"a": 3.02, "c": 15.078}, "sites": [["Ir", "1a", 0, 0, 0], ["Ir", "2g", 0, 0, 0.1996], ["Ir", "2g", 0, 0, 0.3979], ["Zn", "1d", 0.5, 0.5, 0.5], ["Ga", "2h", 0.5, 0.5, 0.1011], ["Ga", "2h", 0.5, 0.5, 0.3042]], "relaxed_in": "r²SCAN", "starting_structure": "a calculated one from the Alexandria database"}, "values": {"mean_charges_e": {"Ir": -0.85, "Zn": 0.64, "Ga": 0.9}, "charges_of_unlike_sites_e": {"Ir1": -0.87, "Ir2": -0.87, "Ir3": -0.81}, "mean_basin_volumes_Å3": {"Ir": 17.9, "Zn": 9.7, "Ga": 9.6}}, "ground_state": {"method": "r²SCAN", "program": "our DFT code", "energy_above_hull_meV_per_atom": 13, "magnetic_order": "none"}, "run_times": {"this_property": ["Our DFT code, r²SCAN single point with Bader charges (10 atoms, 676 k-points): 30 s on 4 vCPUs (AMD EPYC)."]}}